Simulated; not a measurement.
{"formula": "Cu6SnWS8", "space_group": "F-43m", "property": "surface energy and band edges", "of": {"face": "(1 1 1)", "terminations": ["3 Cu, with S at 0.69 Å beneath it as cut", "3 S, with S at 0.12 Å and Cu3Sn at 0.81 Å beneath it as cut"]}, "method": {"name": "r²SCAN on a slab", "program": "dft"}, "notes": ["The cut breaks 5.9 Cu–S (2.30 Å) bonds per nm², for the two new faces together.", "The slab's two sides differ, so its energy and stress are their means, and any pair of numbers is in the order of the terminations.", "The slab is bare and stoichiometric. A learned potential (PET-OMat) chose its cut.", "The values leave out spin–orbit coupling.", "The remaining notes are on the crystal's structure and ground state.", "r²SCAN puts Cu's and Ag's filled d levels too high, so such a compound's gap is typically 0.6 to 1.1 eV too narrow, and can close."], "caution": "Some of these results are doubtful; see the notes after them.", "values": {"mean_surface_energy_J_per_m2": null, "ionisation_energy_eV": null, "electron_affinity_eV": null}, "structure": {"cell": {"a": 10.808}, "sites": [["Cu", "24f", 0.2515, 0, 0], ["Sn", "4c", 0.25, 0.25, 0.25], ["W", "4a", 0, 0, 0], ["S", "16e", 0.3803, 0.3803, 0.3803], ["S", "16e", 0.8795, 0.8795, 0.8795]], "relaxed_in": "r²SCAN", "starting_structure": "a calculated one from the Materials Cloud three-dimensional crystals database, as copied in the data set Massive Atomic Diversity", "slab": {"atoms": 48, "thickness_A": 18.7, "surface_cell": {"a": 7.64, "b": 7.64, "gamma": 120.0}}}, "ground_state": {"method": "r²SCAN", "program": "dft", "energy_above_hull_meV_per_atom": 0, "magnetic_order": "none"}, "notes_on_the_results": {"notes": ["As cut, the slab seems to have an electric field inside, from a polar cut or from charge that passes between its sides, and it wasn't relaxed. Another termination of this face needn't have one. Such a field tilts a slab's levels, and makes its energy depend on its thickness. So its figures are unreliable, and none is given as a value.", "The remaining notes are on the crystal's structure and ground state.", "Learned potentials relaxed some other structures of this formula and put them higher, and DFT didn't calculate them, so one may still be lower."], "on_the_method": {"known_error": "None applies, since it gives no value."}}, "run_times": {"this_property": ["The learned potential PET-OMat, first guess at the structure, which DFT may not use (16 atoms): 10 s on 4 vCPUs (AMD EPYC).", "The learned potential PET-OMat, screening and relaxations of candidate slabs, 5 runs (at most 128 atoms): from 75 s (1 face) to 5.2 min (7 faces) on 16 vCPUs, summing to 17 min.", "r²SCAN relaxation in a fixed cell, 2 runs (9 k-points, cell with vacuum, 5 steps): 72 s (48 atoms) and 2.7 min (80 atoms) on 16 vCPUs (Intel Xeon).", "r²SCAN single point, 19 runs: from 14 s (48 atoms, 6 k-points, cell with vacuum) to 16 min (128 atoms, 32 k-points, cell with vacuum) on 16 vCPUs, summing to 66 min.", "r²SCAN single point, 5 runs (16 atoms): from 43 s (96 k-points) to 2.5 min (176 k-points) on 4 vCPUs (Intel Xeon), summing to 7.1 min.", "r²SCAN single point with band energies (80 atoms, 12 k-points, bands at 14 k-points, cell with vacuum): 4.8 min on 16 vCPUs (Intel Xeon).", "r²SCAN single point with band energies (16 atoms, 4×4×4 k-mesh, bands at 1 k-point): 16 s on 4 vCPUs (Intel Xeon).", "HSE06 single point, 2 runs: 30 s (16 atoms, 4×4×4 k-mesh) and 3.4 min (48 atoms, 6 k-points, cell with vacuum) on 16 vCPUs.", "Together these used 26 vCPU-hours.", "These runs were for 7 cuts of its faces together."]}}